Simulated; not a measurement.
{"formula": "C9H19Br2N3O5Pt", "space_group": "P-1", "property": "relaxed structure and formation energy", "method": {"name": "r²SCAN+rVV10", "program": "dft", "known_error": "On molecular and organic crystals with hydrogen in our tests, none with a Hubbard U, it put 14 formation energies 0.1 eV per atom below their measured enthalpies, and made volumes 5% too small, on average. Its competing phases and elements may have used any of our builds. Put on one zero, their energies agreed within 0.13 meV per atom in nine of ten, but about one magnetic run in fifty ended in another state."}, "notes": ["The values with spin–orbit coupling rest on a further run, with no atom moved. All the others leave it out.", "The hull is built from a list of measured and predicted phases of these elements, in the same method. Most of those were relaxed by a learned potential and then loosely by DFT, which in a few left the potential's cell as it was.", "In our tests the cohesive energies of 22 transition metals missed by 0.4 eV per atom on average, and a compound carries its elements' errors in proportion.", "The formation energy leaves out zero-point energy, which matters with so much hydrogen, and in our tests those of compounds rich in N–H bonds lay 0.06 to 0.19 eV per atom below their measured enthalpies.", "The cohesive energy is relative to free atoms, and not to free molecules.", "An organic compound can lie far above the hull and still keep, since its bonds change only over high barriers.", "The groups are judged by their atoms' distances, and leave out bonds to metals.", "A label such as N1 counts that element's sites, in the structure's order.", "The formation energy is relative to N₂ molecules, H₂ molecules, fcc Pt, graphite, O₂ molecules and solid Br₂.", "Our list of phases has no other structure of this formula, so none was compared.", "In a crystal of molecules, the gap in r²SCAN+rVV10 was typically 35 to 45% narrower than by G₀W₀ in our tests."], "structure": {"cell": {"a": 8.12, "b": 9.309, "c": 11.328, "alpha": 107.24, "beta": 108.25, "gamma": 94.61}, "sites": [["N", "2i", 0.0452, 0.2464, 0.2539], ["N", "2i", 0.1048, 0.8441, 0.3288], ["N", "2i", 0.2467, 0.9378, 0.9959], ["H", "2i", 0.014, 0.2253, 0.5511], ["H", "2i", 0.0246, 0.3717, 0.6976], ["H", "2i", 0.0645, 0.1366, 0.2462], ["H", "2i", 0.0767, 0.2722, 0.8562], ["H", "2i", 0.0922, 0.3167, 0.3513], ["H", "2i", 0.1174, 0.2849, 0.2055], ["H", "2i", 0.1757, 0.6994, 0.4394], ["H", "2i", 0.1658, 0.916, 0.0453], ["H", "2i", 0.1812, 0.0601, 0.4783], ["H", "2i", 0.2223, 0.0362, 0.9763], ["H", "2i", 0.2592, 0.5232, 0.2337], ["H", "2i", 0.292, 0.0331, 0.3626], ["H", "2i", 0.303, 0.3581, 0.7937], ["H", "2i", 0.3423, 0.9424, 0.4847], ["H", "2i", 0.3749, 0.9604, 0.0587], ["H", "2i", 0.3858, 0.7734, 0.2347], ["H", "2i", 0.4028, 0.5773, 0.4024], ["H", "2i", 0.4235, 0.2117, 0.6276], ["H", "2i", 0.4794, 0.5718, 0.0885], ["Pt", "2i", 0.2174, 0.757, 0.8314], ["C", "2i", 0.0203, 0.8338, 0.2046], ["C", "2i", 0.0573, 0.7302, 0.3827], ["C", "2i", 0.2378, 0.9781, 0.4185], ["C", "2i", 0.3066, 0.5124, 0.6383], ["C", "2i", 0.3944, 0.5685, 0.3027], ["C", "2i", 0.4333, 0.32, 0.1441], ["C", "2i", 0.4403, 0.3947, 0.8072], ["C", "2i", 0.4784, 0.5249, 0.7495], ["C", "2i", 0.4768, 0.7099, 0.2817], ["O", "2i", 0.0481, 0.9348, 0.1579], ["O", "2i", 0.1843, 0.5852, 0.6635], ["O", "2i", 0.2767, 0.4221, 0.5267], ["O", "2i", 0.2723, 0.2765, 0.1061], ["O", "2i", 0.477, 0.764, 0.9167], ["Br", "2i", 0.1384, 0.5872, 0.9438], ["Br", "2i", 0.3044, 0.9424, 0.7331]], "relaxed_in": "r²SCAN+rVV10", "before_relaxation": {"source": "a measured one from the Crystallography Open Database", "space_group": "P-1", "cell": {"a": 8.182, "b": 9.521, "c": 11.42, "alpha": 108.01, "beta": 107.49, "gamma": 95.41}, "sites": [["N", "2i", 0.0403, 0.2478, 0.2539], ["N", "2i", 0.1023, 0.8507, 0.3272], ["N", "2i", 0.2458, 0.9367, 0.9931], ["H", "2i", 0.0023, 0.2237, 0.559], ["H", "2i", 0.0193, 0.3536, 0.693], ["H", "2i", 0.0549, 0.1529, 0.2492], ["H", "2i", 0.0658, 0.2505, 0.8512], ["H", "2i", 0.0791, 0.31, 0.3396], ["H", "2i", 0.1025, 0.2823, 0.2108], ["H", "2i", 0.1651, 0.7092, 0.4252], ["H", "2i", 0.1753, 0.9117, 0.0349], ["H", "2i", 0.1804, 0.056, 0.4688], ["H", "2i", 0.215, 0.0155, 0.9685], ["H", "2i", 0.2733, 0.523, 0.2513], ["H", "2i", 0.2844, 0.0326, 0.3681], ["H", "2i", 0.3186, 0.3643, 0.7919], ["H", "2i", 0.3274, 0.9562, 0.4776], ["H", "2i", 0.3593, 0.9636, 0.0482], ["H", "2i", 0.389, 0.7498, 0.2363], ["H", "2i", 0.4189, 0.5819, 0.399], ["H", "2i", 0.4333, 0.2215, 0.6386], ["H", "2i", 0.487, 0.5674, 0.0956], ["Pt", "2i", 0.2187, 0.756, 0.8308], ["C", "2i", 0.0195, 0.8388, 0.205], ["C", "2i", 0.0578, 0.7362, 0.3794], ["C", "2i", 0.2345, 0.9849, 0.4178], ["C", "2i", 0.3042, 0.5105, 0.639], ["C", "2i", 0.3986, 0.5645, 0.3052], ["C", "2i", 0.4366, 0.3163, 0.1469], ["C", "2i", 0.4437, 0.4025, 0.8098], ["C", "2i", 0.4758, 0.5271, 0.7487], ["C", "2i", 0.4777, 0.7023, 0.2815], ["O", "2i", 0.0469, 0.9381, 0.1589], ["O", "2i", 0.1839, 0.5833, 0.6653], ["O", "2i", 0.2739, 0.4202, 0.5288], ["O", "2i", 0.2779, 0.2712, 0.1117], ["O", "2i", 0.4746, 0.765, 0.9154], ["Br", "2i", 0.1361, 0.5921, 0.941], ["Br", "2i", 0.3071, 0.9338, 0.7331]]}}, "values": {"formation_energy_eV_per_atom": -0.423, "energy_above_hull_meV_per_atom": 195, "cohesive_energy_eV_per_atom": 4.31, "band_gap_eV": 2.41, "gap_is_direct": false, "least_direct_gap_eV": 2.43, "density_g_per_cm3": 2.63, "volume_Å3_per_atom": 9.77, "magnetic_order": "none", "formation_energy_with_spin_orbit_eV_per_atom": -0.423, "band_gap_with_spin_orbit_eV": 2.33, "least_direct_gap_with_spin_orbit_eV": 2.35, "covalent_groups_of_non_metals_per_formula_unit": {"NH3": 2, "C3H7NO": 1, "C6H6O4": 1}, "dimensions_of_bonding": 0, "is_polar": false, "nearest_neighbours_Å": {"N–H": 1.02, "H–C": 1.09, "C–O": 1.23, "N–C": 1.33, "C–C": 1.52, "Pt–O": 2.01, "Pt–Br": 2.46}, "neighbours": {"N1 and N3": "3 H at 1.02 to 1.03 Å and 1 Pt at 2.04 Å", "N2": "3 C (1 at 1.33 and 2 at 1.45 Å)", "H1, H2, H4, H7, H9, H11, H12, H13, H14, H16, H17, H18 and H19": "1 C at 1.09 to 1.10 Å", "H3, H5, H6 and H8": "1 N at 1.03 Å, facing 1 O at 1.80 to 1.97 Å (N–H···O 155 to 164°)", "H10": "1 N at 1.02 Å, facing 1 O at 2.20 Å (N–H···O 132°)", "H15": "1 N at 1.02 Å, facing 1 Br at 2.77 Å (N–H···Br 168°)", "Pt": "2 O at 2.01 Å, 2 N at 2.04 Å and 2 Br at 2.46 and 2.48 Å [PtO₂N₂Br₂ octahedron, angles 85 to 96°]", "C1": "1 H at 1.10 Å, 1 O at 1.25 Å and 1 N at 1.33 Å (O–C–N 124°)", "C2 and C3": "3 H at 1.09 Å and 1 N at 1.45 Å", "C4 and C6": "2 O at 1.23 to 1.30 Å (118 to 120° apart) and 1 C at 1.52 to 1.53 Å", "C5, C7 and C9": "2 H at 1.09 Å (109 to 111° apart) and 2 C at 1.54 to 1.59 Å (C–C–C 89 to 90°)", "C8": "4 C at 1.52 to 1.59 Å", "O1, O3 and O4": "1 C at 1.23 to 1.25 Å", "O2 and O5": "1 C at 1.30 Å and 1 Pt at 2.01 Å (C–O–Pt 123 to 125°)", "Br1 and Br2": "1 Pt at 2.46 to 2.48 Å"}, "lowest_mixture_of_other_formulas": [{"formula": "NH4Br", "space_group": "P-43m", "share_of_atoms": 0.308, "formation_energy_eV_per_atom": -0.6, "structure_is_from": "the Materials Project"}, {"formula": "H2O", "space_group": "R-3", "share_of_atoms": 0.231, "formation_energy_eV_per_atom": -1.067, "structure_is_from": "the Materials Project"}, {"formula": "(NH4)2CO3·H2O", "space_group": "Pnma", "share_of_atoms": 0.218, "formation_energy_eV_per_atom": -0.855, "structure_is_from": "OQMD"}, {"formula": "C", "share_of_atoms": 0.218}, {"formula": "Pt", "share_of_atoms": 0.026}], "energy_above_that_mixture_meV_per_atom": 195}, "measured": ["Measured at 100 K: a = 8.182 Å, b = 9.521 Å, c = 11.420 Å, α = 108.01°, β = 107.49° and γ = 95.41° (Johnstone et al., Dalton transactions, 2015; COD 7032860). The relaxed volume is 3.4% smaller. In the measured cell, the relaxed fractional coordinates put every atom but H within 0.10 Å of its measured place, and every H within 0.24 Å. A measured place of H is often rough, above all where it was found with X-rays, which hardly see H and put it too near the atom that it is bonded to."], "notes_on_the_results": {"notes": ["DFT reaches this structure both by itself and after a learned potential has taken the relaxation's first steps. No distortion of lower symmetry was looked for, except any that an order of spins or orbitals brings, so the crystal may be unstable against one.", "The strongest bonds, judged by their lengths, form separate PtC₆O₄N₂H₁₂Br₂ and C₃H₇ON groups, and the shortest contact between those is H–O at 1.80 Å. Between atoms other than H it is N–O at 2.78 Å.", "No moments survive from a start with parallel spins.", "The band gap is indirect, from a point near k = (0.43, −0.16, 0.04) to Γ. The least direct gap lies at a point near k = (0.33, −0.21, 0.08). Here k is in the reciprocal axes of the conventional cell."]}, "run_times": {"relaxation_and_ground_state": ["The learned potential PET-MAD, first guess at the structure, which DFT may not use (78 atoms): 55 s on 4 vCPUs (AMD EPYC).", "r²SCAN+rVV10 single point, 3 runs (78 atoms, 12 k-points): from 16 s to 31 s (spin-polarised) on 16 vCPUs (Intel Xeon), summing to 71 s.", "r²SCAN+rVV10 relaxation, 5 runs (78 atoms): from 19 s (12 k-points, 2 steps) to 1.9 min (12 k-points, 15 steps) on 16 vCPUs (Intel Xeon), summing to 4.5 min.", "r²SCAN+rVV10 single point with band energies, 2 runs (78 atoms, 12 k-points): 40 s (bands at 45 k-points) and 61 s (bands at 68 k-points) on 16 vCPUs (Intel Xeon).", "r²SCAN+rVV10+SOC single point with band energies (78 atoms, 12 k-points, bands at 14 k-points): 74 s on 16 vCPUs (Intel Xeon).", "Together these used 2.4 vCPU-hours."]}}